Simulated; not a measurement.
{"formula": "HfTaPd6", "space_group": "P6_3/mmc", "property": "optical response and colour of a metal", "method": {"name": "r²SCAN", "program": "dft", "known_error": "In our tests on 21 metals, its reflectance near 633 nm missed the measured one by 4 percentage points in the median, but by 19 to 28 in copper, TiN and AuAl₂, and in an earlier test by 38 in VN."}, "notes": ["The spectrum is that of independent particles, without local fields or spin–orbit coupling. The free electrons' damping isn't calculated, but taken as 0.1 eV. The transitions between bands are smeared by 0.1 eV, and their lifetimes, which would smooth peaks and dips, are left out.", "A reflectance is a flat surface's at normal incidence, and the colour is that of its mirror reflection in daylight. They and ε are means over polarisations. The film is free-standing and has that mean ε, and the sunlight is AM1.5G. The sphere is far smaller than the wavelength, and a value for a range is a mean over photon energy.", "The lowest plasmon is taken as the first energy at which ε₁ rises through zero with an ε₂ under 2, or under 5 if that zero is sharp. The strongest peak of energy loss can lie far higher. Over 8 eV ε₁ often grazes zero, so the plasmon can be many eV wide, and another zero could have counted. Its energy hasn't been tested against measurement."], "values": {"unscreened_plasma_energy_of_free_electrons_eV": 2.93, "least_unscreened_plasma_energy_over_polarisations_eV": 2.32, "polarisation_of_plasmon_and_onset": "across c", "lowest_plasmon_eV": 9.68, "interband_onset_eV": null, "reflectance_percent": {"450 nm": 60, "550 nm": 61, "633 nm": 57, "650 nm": 56}, "permittivity_at_633_nm": {"ε1": 27, "ε2": 32}, "interband_ε2": {"0.5 eV": 18, "0.75 eV": 19, "1 eV": 19, "1.25 eV": 19, "1.5 eV": 20, "2 eV": 34, "3 eV": 25, "5 eV": 10}, "colour_CIELAB": {"L*": 82, "a*": -3, "b*": 0, "C*": 3}, "sunlight_absorbed_by_an_opaque_piece_percent": 44, "daylight_through_a_10_nm_film_percent": 9, "width_of_hyperbolic_range_eV": 0.0, "absorption_of_a_small_sphere_in_water_um2_per_um3": {"400 to 700 nm": 7.3, "700 to 1350 nm": 2.5}, "mean_interband_ε2_from_800_to_2500_nm": 19}, "structure": {"cell": {"a": 5.564, "c": 9.246}, "sites": [["Hf", "2c", "1/3", "2/3", 0.25], ["Ta", "2a", 0, 0, 0], ["Pd", "6g", 0.5, 0, 0], ["Pd", "6h", 0.8345, 0.669, 0.25]], "relaxed_in": "r²SCAN", "starting_structure": "a calculated one, made by putting other elements into a structure from the Materials Project or the Crystallography Open Database and relaxing it with the learned potential PET-OMat"}, "ground_state": {"method": "r²SCAN", "program": "dft", "energy_above_hull_meV_per_atom": 29, "magnetic_order": "none"}, "notes_on_the_results": {"notes": ["The free electrons' plasma energy is 2.93 eV (3.2 across c and 2.3 along c). The plasmon is given for light polarised across c, where the crystal conducts best. That polarisation's ε₁ first rises through zero at 0.45 eV, but with an ε₂ of 30 that is too damped to count as a plasmon. The lowest zero that is sharp, or has little loss, is the plasmon at 9.68 eV.", "Up to 8 eV, the mean ε₂ of the transitions between bands has a local peak of 44 at 2.3 eV. For light polarised across c, the ε₂ of the transitions between bands is already over 1 at 0.3 eV, the lowest energy that is looked at, so no onset is given. A clear window, in which it stays under 1 just above the plasmon, is looked for only where the plasmon lies under 5 eV.", "At 633 nm, depending on the polarisation, it reflects 56% across c and 59% along c, a contrast of 3 points.", "The absorption of a small sphere of it in water has no strong, clear peak between 0.5 and 5 eV, but rises to 51 μm² per μm³ by 5 eV. The sphere's plasmon needs ε₁ near −3.5 and a small ε₂.", "From 2.39 eV to 2.74 eV, ε₁ is negative for one polarisation and positive for another, and that is the widest of several such stretches. But to count as hyperbolic it has to be larger in size than ε₂ in both, and no such range is 0.05 eV wide. Within that stretch it comes nearest at 2.44 eV, where ε is 6.2 + 37i across c and −8.1 + 47i along c."]}, "run_times": {"this_property": ["r²SCAN single point with independent-particle optics (16 atoms, 320 k-points, 303 bands, k·p interpolation between the k-points): 7.7 min on 4 vCPUs (Intel Xeon)."]}}